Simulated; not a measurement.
{"formula": "CsMgFe2Cl8", "space_group": "P-1", "property": "relaxed structure and formation energy", "method": {"name": "r²SCAN+U+rVV10 (U = 2.5 eV on Fe)", "program": "dft", "known_error": "On oxides and halides with a U in our tests, it missed measured formation enthalpies by 0.03 eV per atom and volumes by 2% on average. Its competing phases and elements may have used any of our builds. Put on one zero, their energies agreed within 0.13 meV per atom in nine of ten, but about one magnetic run in fifty ended in another state."}, "notes": ["A learned potential took the relaxation's first steps, and DFT finished it. No distortion of lower symmetry was looked for, except any that an order of spins or orbitals brings, so the crystal may be unstable against one.", "The hull is built from a list of measured and predicted phases of these elements, in the same method. Most of those were relaxed by a learned potential and then loosely by DFT, which in a few left the potential's cell as it was.", "The energies of the metals with a U, and of O₂, F₂ and Cl₂, each have a shift that is fitted to measured formation enthalpies.", "A label such as Fe1 counts that element's sites, in the structure's order.", "The formation energy is relative to bcc Cs, hcp Mg, Fe's fitted energy and Cl₂'s fitted energy.", "Our list of phases has no other structure of this formula, so none was compared.", "Its gap is called direct or indirect in the zone of the magnetic cell, which is twice as large as the crystal's primitive cell and folds its bands.", "In our tests on five chlorides and bromides, the gap in r²SCAN with a U was up to 1.5 eV too narrow.", "r²SCAN+U+rVV10 can choose the wrong magnetic order, or give one to a crystal that really has none.", "With a U, an order of the d orbitals can distort a crystal far more than it really does."], "caution": "Some of these results are doubtful; see the notes after them.", "structure": {"cell": {"a": 6.329, "b": 9.29, "c": 11.795, "alpha": 96.4, "beta": 97.36, "gamma": 104.02}, "sites": [["Cs", "2i", 0.1244, 0.4365, 0.1807], ["Mg", "2i", 0.2456, 0.9959, 0.2364], ["Fe", "2i", 0.1364, 0.8057, 0.5516], ["Fe", "2i", 0.3702, 0.1986, 0.9428], ["Cl", "2i", 0.0717, 0.7938, 0.3595], ["Cl", "2i", 0.1021, 0.9806, 0.8626], ["Cl", "2i", 0.1967, 0.1986, 0.3985], ["Cl", "2i", 0.2335, 0.608, 0.5958], ["Cl", "2i", 0.2699, 0.7884, 0.099], ["Cl", "2i", 0.3012, 0.4074, 0.8829], ["Cl", "2i", 0.3947, 0.0126, 0.6323], ["Cl", "2i", 0.4528, 0.193, 0.143]], "relaxed_in": "r²SCAN+U+rVV10 (U = 2.5 eV on Fe)", "before_relaxation": {"source": "a calculated one from the Alexandria database", "space_group": "C2/m", "cell": {"a": 10.636, "b": 7.146, "c": 9.995, "beta": 97.87}, "sites": [["Cs", "2a", 0, 0, 0], ["Mg", "2c", 0, 0, 0.5], ["Fe", "4i", 0.3853, 0, 0.6955], ["Cl", "4i", 0.2374, 0, 0.512], ["Cl", "4i", 0.321, 0, 0.897], ["Cl", "8j", 0.0147, 0.2457, 0.6865]]}}, "values": {"formation_energy_eV_per_atom": -1.541, "energy_above_hull_meV_per_atom": 79, "band_gap_eV": 0.91, "gap_is_direct": true, "least_direct_gap_eV": 0.91, "density_g_per_cm3": 2.78, "volume_Å3_per_atom": 27.5, "magnetic_order": "antiferromagnetic", "kind_of_order_is_decided_in_this_method": false, "net_moment_μB_per_formula_unit": 0.0, "dimensions_of_bonding": 3, "is_polar": false, "nearest_neighbours_Å": {"Fe–Cl": 2.17, "Mg–Cl": 2.42, "Cs–Cl": 3.4}, "neighbours": {"Cs": "10 Cl at 3.40 to 3.91 Å [1 more Cl at 4.24 Å]", "Mg": "6 Cl at 2.42 to 2.63 Å [MgCl₆ octahedron, angles 81 to 96°]", "Fe1": "4 Cl at 2.17 to 2.25 Å [FeCl₄ tetrahedron, angles 103 to 113°]", "Fe2": "4 Cl at 2.26 to 2.37 Å [FeCl₄ tetrahedron, angles 97 to 119°]", "Cl1, Cl2, Cl3 and Cl8": "1 Fe at 2.24 to 2.36 Å, 1 Mg at 2.43 to 2.63 Å and 1 Cs at 3.45 to 3.84 Å", "Cl4": "1 Fe at 2.17 Å and 1 Cs at 3.68 Å", "Cl5": "1 Fe at 2.37 Å, 1 Mg at 2.42 Å and 2 Cs at 3.45 and 3.91 Å", "Cl6": "1 Fe at 2.26 Å and 3 Cs (1 at 3.40, 1 at 3.78 and 1 at 3.82 Å)", "Cl7": "1 Fe at 2.22 Å and 1 Mg at 2.61 Å"}, "lowest_mixture_of_other_formulas": [{"formula": "Cs3Fe2Cl9", "space_group": "P6_3/mmc", "share_of_atoms": 0.389, "formation_energy_eV_per_atom": -1.696, "structure_is_from": "the Materials Project"}, {"formula": "FeCl2", "space_group": "C2/m", "share_of_atoms": 0.25, "formation_energy_eV_per_atom": -1.217, "structure_is_from": "the Materials Project"}, {"formula": "MgCl2", "space_group": "R-3m", "share_of_atoms": 0.25, "formation_energy_eV_per_atom": -2.155, "structure_is_from": "the Materials Project"}, {"formula": "FeCl3", "space_group": "R-3", "share_of_atoms": 0.111, "formation_energy_eV_per_atom": -1.054, "structure_is_from": "the Materials Project"}], "energy_above_that_mixture_meV_per_atom": 79}, "notes_on_the_results": {"notes": ["The crystal's relaxation began in space group C2/m with 12 atoms in the primitive cell, and didn't keep that symmetry.", "Through its 6 Cl, Mg shares corners with 6 Fe. Through its 4 Cl, each Fe shares corners with 3 Mg. That count leaves out Cs.", "The magnetic order is undecided, since the lowest states are too close to rank with confidence.", "Occupations of the d shells' natural orbitals, out of 1 for each spin, with U = 2.5 eV on Fe: Fe1, majority 1.00 × 5 and minority 0.25, 0.24, 0.23, 0.13, 0.12; Fe2, majority 1.00 × 4, 0.99 and minority 0.99, 0.11, 0.09, 0.06, 0.05.", "The electrons with a U may settle in several states, and this is the lowest that a search found in this cell. The orbitals with a U have less symmetry than the starting structure, and the atoms were free to follow."]}, "run_times": {"relaxation_and_ground_state": ["The learned potential PET-OMat, first guess at the structure, which DFT may not use (12 atoms): 8 s on 4 vCPUs (Intel Xeon).", "r²SCAN+U+rVV10 single point, 4 runs (12 atoms): from 14 s (48 k-points, light settings) to 23 s (30 k-points, spin-polarised) on 4 vCPUs (Intel Xeon), summing to 76 s.", "r²SCAN+U+rVV10 single point, 44 runs (spin-polarised): from 6 s (12 atoms, 64 k-points, light settings) to 9.3 min (48 atoms, 72 k-points) on 16 vCPUs, summing to 36 min.", "r²SCAN+U+rVV10 search for the lowest filling of the orbitals, 2 runs (12 atoms, spin-polarised, light settings): 2.9 min (9 k-points) and 7.8 min (12 k-points) on 4 vCPUs (Intel Xeon).", "r²SCAN+U+rVV10 search for the lowest filling of the orbitals (48 atoms, 4 k-points, spin-polarised, light settings): 10 min on 16 vCPUs (Intel Xeon).", "r²SCAN+U+rVV10 relaxation, 7 runs (spin-polarised): from 20 s (12 atoms, 120 k-points, 2 steps) to 11 min (48 atoms, 36 k-points, 26 steps) on 16 vCPUs (Intel Xeon), summing to 16 min.", "r²SCAN+U+rVV10 single point (48 atoms, 16 k-points, spin-polarised, light settings): 21 min on 16 vCPUs (Intel Xeon).", "r²SCAN+U+rVV10 single point (48 atoms, 20 k-points, spin-polarised, light settings): 7.8 min on 32 vCPUs (Intel Xeon).", "r²SCAN+U+rVV10 single point, with its SCF unconverged (48 atoms, 20 k-points, spin-polarised, light settings): 6.9 min on 16 vCPUs (Intel Xeon).", "r²SCAN+U+rVV10 single point with band energies, 2 runs (48 atoms, 72 k-points, spin-polarised): 6.1 min (bands at 51 k-points) and 6.7 min (bands at 76 k-points) on 16 vCPUs (Intel Xeon).", "Together these used 32 vCPU-hours."]}}